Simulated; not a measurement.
{"material": "amorphous B₀.₈Hf₀.₂O₁.₃₇N₀.₁₅ on monolayer WSe₂", "family": "amorphous insulators on monolayer channels", "design": {"channel": "WSe2", "host": "B", "guest": "Hf", "share": 0.2, "nitrogen": 0.1}, "what": "one cell of amorphous B₀.₈Hf₀.₂O₁.₃₇N₀.₁₅", "formula": "Hf10B40N8O68", "method": "Quenched from the melt with the learned potential PET-MAD, which also gave the vibrations, and relaxed with its cell in r²SCAN (our DFT code). The gap with vibrations is from one snapshot, so its difference from the gap at rest is noisy. A gap is at Γ. It passes over one filled level for every 20 anions, and up to as many empty ones that are spread over fewer than ten atoms. The optical permittivity is from r²SCAN in VASP.", "check_against_measurements": {"summary": "This method failed its check, against 20 barriers for holes by photoemission on MoS₂ and WS₂ of one or more layers. A change of insulator was 1.31 eV off (root mean square), where 0.5 was allowed and predicting no change gives 1.28. The values were 1.0 eV off, and the worst, one each of TiO₂ and ZnO, 2.5 eV. Three changes of channel on silica were 0.95 eV off, against 0.57. Six conduction edges by internal photoemission were from 0.4 eV too low to 1.4 eV too high. These figures are from before hydrogen was tethered to the anions in the melt. The channel's gap, which the barrier for electrons subtracts, is unchecked, as are the density, the permittivity and the bonds.", "properties": {}}, "caveats": ["By our own rule, a cell is partly crystallised if its cations' strongest Bragg peak is over half a perfect crystal's. Glassy ones have 0.15 to 0.4 of it, and some lie between.", "The hybrid's gaps of these glasses can miss those of real films by about 2 eV either way. Silica's is 9.9 eV against a measured 8.9 (Afanas'ev and Stesmans, 2000)."], "quench_ps": 13.8, "partly_crystallised": false, "density_g_cm3": 3.47, "optical_permittivity_zz": 2.644, "gap_ev": {"r2scan": 5.165, "hse06": 6.232, "dielectric_dependent_pbe0": 8.227, "dielectric_dependent_pbe0_with_vibrations": 7.862}, "cations": {"B": {"anions_around": 2.9, "median_bond_angstrom": 1.372}, "Hf": {"anions_around": 5.9, "median_bond_angstrom": 2.069}}, "largest_force_left_ev_angstrom": 0.047, "structure_from_learned_potential": {"lattice_angstrom": [[11.779, 0.0, 0.0], [0.0, 11.779, 0.0], [0.0, 0.0, 11.779]], "sites_fractional": [["Hf", 0.8507, 0.3516, 0.6446], ["O", 0.3624, 0.2422, 0.1978], ["N", 0.2546, 0.5986, 0.8264], ["O", 0.0071, 0.1002, 0.8562], ["O", 0.9393, 0.4736, 0.7887], ["O", 0.7373, 0.8665, 0.8329], ["O", 0.1988, 0.1893, 0.3078], ["B", 0.6571, 0.1366, 0.9515], ["O", 0.6256, 0.4536, 0.9031], ["O", 0.8343, 0.6188, 0.2014], ["O", 0.488, 0.7532, 0.4362], ["N", 0.1518, 0.7566, 0.9421], ["O", 0.4448, 0.4548, 0.7176], ["O", 0.7683, 0.2716, 0.5288], ["B", 0.5988, 0.7776, 0.4351], ["O", 0.6355, 0.886, 0.4714], ["B", 0.7845, 0.1241, 0.102], ["B", 0.488, 0.9802, 0.6857], ["Hf", 0.392, 0.4701, 0.8785], ["Hf", 0.7245, 0.9922, 0.3271], ["O", 0.9821, 0.4009, 0.5483], ["B", 0.7974, 0.2835, 0.9849], ["B", 0.4013, 0.2913, 0.5044], ["B", 0.6135, 0.3738, 0.3205], ["B", 0.1822, 0.5717, 0.2916], ["Hf", 0.8812, 0.768, 0.1467], ["B", 0.1268, 0.2315, 0.3881], ["O", 0.9262, 0.6656, 0.423], ["O", 0.3389, 0.9758, 0.2166], ["B", 0.9755, 0.379, 0.4395], ["B", 0.9512, 0.7889, 0.7672], ["B", 0.2318, 0.5712, 0.7216], ["O", 0.398, 0.2486, 0.3957], ["O", 0.3598, 0.7708, 0.1361], ["Hf", 0.4536, 0.7514, 0.9933], ["Hf", 0.2023, 0.8486, 0.2359], ["B", 0.1093, 0.0699, 0.8951], ["O", 0.7959, 0.8578, 0.2531], ["O", 0.7822, 0.5205, 0.5455], ["O", 0.3182, 0.2663, 0.5797], ["B", 0.5719, 0.9292, 0.5632], ["O", 0.0971, 0.5928, 0.0545], ["B", 0.8822, 0.5792, 0.7991], ["N", 0.0587, 0.7852, 0.1322], ["Hf", 0.8011, 0.5814, 0.3568], ["O", 0.0982, 0.574, 0.3759], ["B", 0.712, 0.8269, 0.9397], ["N", 0.0353, 0.3051, 0.3631], ["O", 0.2745, 0.7145, 0.5327], ["O", 0.5106, 0.3572, 0.265], ["B", 0.9657, 0.1244, 0.7485], ["B", 0.2249, 0.2199, 0.7948], ["O", 0.9158, 0.2252, 0.7303], ["B", 0.1012, 0.7078, 0.0458], ["B", 0.5963, 0.3443, 0.935], ["O", 0.458, 0.593, 0.9662], ["O", 0.1413, 0.1997, 0.4996], ["O", 0.1905, 0.2387, 0.1083], ["O", 0.5899, 0.0889, 0.8698], ["B", 0.9794, 0.975, 0.3519], ["O", 0.5488, 0.9806, 0.2635], ["O", 0.9011, 0.4294, 0.3532], ["B", 0.4274, 0.2822, 0.2898], ["B", 0.2434, 0.2228, 0.2093], ["O", 0.3533, 0.5411, 0.4627], ["O", 0.3059, 0.2944, 0.8243], ["O", 0.1398, 0.9681, 0.9409], ["O", 0.4677, 0.9856, 0.567], ["B", 0.8921, 0.954, 0.6715], ["B", 0.9526, 0.4046, 0.8897], ["O", 0.7137, 0.0681, 0.0253], ["O", 0.9442, 0.674, 0.7827], ["O", 0.343, 0.7811, 0.8722], ["O", 0.489, 0.359, 0.5376], ["O", 0.2497, 0.8662, 0.3985], ["B", 0.6775, 0.5284, 0.571], ["O", 0.7807, 0.9842, 0.6807], ["O", 0.6417, 0.4854, 0.338], ["B", 0.9775, 0.3684, 0.2739], ["O", 0.2001, 0.4731, 0.235], ["B", 0.7013, 0.92, 0.7377], ["O", 0.9162, 0.8385, 0.669], ["O", 0.7843, 0.0945, 0.2106], ["B", 0.4754, 0.0705, 0.8705], ["O", 0.6697, 0.693, 0.3997], ["O", 0.053, 0.3819, 0.9318], ["O", 0.8008, 0.7937, 0.0046], ["Hf", 0.1297, 0.4332, 0.0813], ["O", 0.6774, 0.2849, 0.3494], ["B", 0.4433, 0.978, 0.243], ["O", 0.4435, 0.6146, 0.237], ["O", 0.2874, 0.4132, 0.0045], ["B", 0.0964, 0.863, 0.9115], ["N", 0.5921, 0.9136, 0.6837], ["O", 0.6014, 0.8206, 0.9758], ["B", 0.2094, 0.782, 0.4619], ["O", 0.9869, 0.3843, 0.1658], ["O", 0.2227, 0.5395, 0.6178], ["N", 0.2413, 0.6758, 0.2645], ["O", 0.9721, 0.0369, 0.6702], ["O", 0.0668, 0.9567, 0.2936], ["O", 0.002, 0.8599, 0.8452], ["O", 0.1732, 0.197, 0.6949], ["O", 0.196, 0.1526, 0.8904], ["B", 0.3507, 0.6782, 0.2133], ["B", 0.7099, 0.2206, 0.4436], ["O", 0.8491, 0.213, 0.0605], ["B", 0.7076, 0.477, 0.8226], ["B", 0.2479, 0.7144, 0.8794], ["O", 0.4821, 0.3289, 0.9523], ["B", 0.2121, 0.2212, 0.5865], ["O", 0.7156, 0.4084, 0.7315], ["N", 0.6791, 0.258, 0.9551], ["O", 0.7697, 0.5779, 0.8286], ["Hf", 0.5029, 0.5898, 0.3936], ["O", 0.8899, 0.9978, 0.4062], ["O", 0.6846, 0.1098, 0.4427], ["Hf", 0.3267, 0.2403, 0.9942], ["N", 0.5665, 0.5418, 0.5724], ["B", 0.2848, 0.6001, 0.5305], ["B", 0.4964, 0.4486, 0.6164], ["O", 0.4282, 0.0292, 0.7704], ["O", 0.4118, 0.0975, 0.9617], ["B", 0.0399, 0.6661, 0.4208], ["O", 0.8481, 0.3736, 0.9339], ["O", 0.0936, 0.7609, 0.4595]]}, "structure_after_r2scan": {"lattice_angstrom": [[11.623, 0.187, -0.018], [0.187, 11.907, -0.144], [-0.018, -0.144, 11.822]], "sites_fractional": [["Hf", 0.8484, 0.3438, 0.6418], ["O", 0.3675, 0.2577, 0.2085], ["N", 0.2649, 0.6043, 0.8414], ["O", 0.0006, 0.0938, 0.8522], ["O", 0.9428, 0.4659, 0.7939], ["O", 0.7467, 0.8556, 0.8234], ["O", 0.1993, 0.1787, 0.2899], ["B", 0.6692, 0.1345, 0.9458], ["O", 0.6246, 0.4506, 0.9086], ["O", 0.8248, 0.6103, 0.21], ["O", 0.4866, 0.7474, 0.4591], ["N", 0.1522, 0.7577, 0.9604], ["O", 0.4445, 0.4648, 0.7337], ["O", 0.7571, 0.2776, 0.5232], ["B", 0.5958, 0.774, 0.4419], ["O", 0.6305, 0.8854, 0.4629], ["B", 0.7882, 0.1243, 0.1036], ["B", 0.4931, 0.9781, 0.686], ["Hf", 0.4132, 0.4869, 0.8975], ["Hf", 0.7161, 0.993, 0.3221], ["O", 0.9849, 0.3872, 0.5531], ["B", 0.8048, 0.2805, 0.9887], ["B", 0.3707, 0.3197, 0.5163], ["B", 0.6003, 0.3766, 0.3387], ["B", 0.1929, 0.5738, 0.2739], ["Hf", 0.8643, 0.7548, 0.1458], ["B", 0.1398, 0.2231, 0.38], ["O", 0.9314, 0.6671, 0.4228], ["O", 0.3276, 0.9856, 0.203], ["B", 0.9858, 0.3742, 0.4427], ["B", 0.9558, 0.7777, 0.7791], ["B", 0.2441, 0.582, 0.7346], ["O", 0.3618, 0.28, 0.4066], ["O", 0.3739, 0.7826, 0.1445], ["Hf", 0.4548, 0.7745, 0.9953], ["Hf", 0.1948, 0.8479, 0.2274], ["B", 0.1028, 0.0624, 0.8968], ["O", 0.7781, 0.8534, 0.2473], ["O", 0.7856, 0.5215, 0.5578], ["O", 0.2844, 0.2991, 0.5885], ["B", 0.5722, 0.9303, 0.5585], ["O", 0.0862, 0.5872, 0.0497], ["B", 0.8841, 0.5712, 0.8077], ["N", 0.0409, 0.7771, 0.1378], ["Hf", 0.8041, 0.5768, 0.366], ["O", 0.1015, 0.5784, 0.3521], ["B", 0.7105, 0.826, 0.9292], ["N", 0.0545, 0.3093, 0.3641], ["O", 0.2345, 0.7272, 0.5277], ["O", 0.4871, 0.3913, 0.3006], ["B", 0.9656, 0.1123, 0.7415], ["B", 0.2236, 0.1946, 0.7857], ["O", 0.9125, 0.211, 0.717], ["B", 0.0912, 0.7019, 0.0518], ["B", 0.602, 0.3388, 0.9325], ["O", 0.4712, 0.6159, 0.9798], ["O", 0.1543, 0.18, 0.4864], ["O", 0.2051, 0.239, 0.0974], ["O", 0.6024, 0.0881, 0.8627], ["B", 0.9799, 0.9812, 0.3362], ["O", 0.5383, 0.99, 0.2588], ["O", 0.9107, 0.4279, 0.359], ["B", 0.4064, 0.3089, 0.3065], ["B", 0.2522, 0.2227, 0.2017], ["O", 0.3444, 0.5619, 0.4641], ["O", 0.3072, 0.266, 0.8113], ["O", 0.1261, 0.9672, 0.9569], ["O", 0.4689, 0.9917, 0.5694], ["B", 0.9075, 0.9342, 0.6683], ["B", 0.9581, 0.3966, 0.8915], ["O", 0.7271, 0.0673, 0.0194], ["O", 0.9431, 0.6654, 0.7956], ["O", 0.3369, 0.791, 0.8793], ["O", 0.4665, 0.3748, 0.5487], ["O", 0.2615, 0.8705, 0.3858], ["B", 0.6785, 0.5294, 0.5827], ["O", 0.7921, 0.9589, 0.6663], ["O", 0.6518, 0.4764, 0.3556], ["B", 0.9929, 0.3712, 0.2776], ["O", 0.2183, 0.4726, 0.223], ["B", 0.71, 0.9064, 0.7269], ["O", 0.9413, 0.8216, 0.6743], ["O", 0.778, 0.0955, 0.2109], ["B", 0.4879, 0.0674, 0.8707], ["O", 0.6684, 0.6882, 0.4052], ["O", 0.0609, 0.3689, 0.9301], ["O", 0.7886, 0.7778, 0.9995], ["Hf", 0.1357, 0.4324, 0.0762], ["O", 0.6411, 0.272, 0.3562], ["B", 0.4319, 0.9874, 0.2339], ["O", 0.4579, 0.628, 0.2468], ["O", 0.2944, 0.4141, 0.9923], ["B", 0.0886, 0.8608, 0.9299], ["N", 0.5976, 0.9086, 0.6764], ["O", 0.5976, 0.8445, 0.9594], ["B", 0.2033, 0.7934, 0.4382], ["O", 0.9989, 0.3864, 0.1697], ["O", 0.229, 0.5621, 0.6292], ["N", 0.2469, 0.6751, 0.2433], ["O", 0.9809, 0.0207, 0.6679], ["O", 0.069, 0.9746, 0.2759], ["O", 0.9946, 0.8507, 0.8622], ["O", 0.1701, 0.1745, 0.685], ["O", 0.1955, 0.1325, 0.8816], ["B", 0.3629, 0.6862, 0.2122], ["B", 0.6962, 0.2169, 0.446], ["O", 0.8524, 0.2141, 0.0697], ["B", 0.7091, 0.4728, 0.8288], ["B", 0.2483, 0.7188, 0.893], ["O", 0.487, 0.3255, 0.9472], ["B", 0.2021, 0.219, 0.583], ["O", 0.7171, 0.4029, 0.7381], ["N", 0.688, 0.2543, 0.9516], ["O", 0.77, 0.5707, 0.8378], ["Hf", 0.5023, 0.5866, 0.4016], ["O", 0.8885, 0.9918, 0.393], ["O", 0.6845, 0.1055, 0.4486], ["Hf", 0.3326, 0.2395, 0.9758], ["N", 0.5659, 0.5419, 0.5857], ["B", 0.2725, 0.6193, 0.5332], ["B", 0.4902, 0.4585, 0.6295], ["O", 0.4348, 0.0237, 0.775], ["O", 0.4271, 0.0969, 0.9649], ["B", 0.0408, 0.6726, 0.3896], ["O", 0.8542, 0.3689, 0.939], ["O", 0.0931, 0.7769, 0.3912]]}, "run_times": ["r²SCAN and HSE06 on the channel in our DFT code, 2 runs (3 to 12 atoms): 24 to 45 s each on 16 vCPUs (AMD EPYC, Intel Xeon).", "melt, quench and vibrations of the glass with PET-MAD, 6 runs (126 atoms): 2,631 to 3,437 s each on 4 vCPUs (AMD EPYC).", "r²SCAN relaxation of the glass in our DFT code, 6 runs (126 atoms): 269 to 983 s each on 16 vCPUs (AMD EPYC, Intel Xeon).", "levels of the glass in our DFT code, once with HSE06 and twice with dielectric-dependent PBE0, 6 runs (126 atoms): 377 to 813 s each on 16 vCPUs (AMD EPYC, Intel Xeon).", "melt and quench of the film with PET-MAD, 16 runs (163 atoms): 1,675 to 3,183 s each on 4 vCPUs (AMD EPYC, Intel Xeon).", "relaxation of the sheet on the film with PET-MAD and D3, 16 runs (199 atoms): 659 to 969 s each on 4 vCPUs (AMD EPYC).", "r²SCAN+rVV10 relaxation of the stack in our DFT code, 15 runs (199 atoms): 101 to 188 s each on 16 vCPUs (AMD EPYC).", "r²SCAN+rVV10 relaxation of the stack in our DFT code, with no result as it stopped with an error, 2 runs: 272 to 285 s each on 16 vCPUs (AMD EPYC)."]}